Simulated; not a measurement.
{"formula": "Rb2MnI6", "space_group": "Fm-3m", "property": "plasma frequency and Fermi velocity", "method": {"name": "r²SCAN+U+rVV10 (U = 1.7 eV on Mn)", "program": "The DFT code and BoltzTraP2 26.3.1", "known_error": "In our tests on 28 metals, its plasma frequencies missed the measured ones by 13% in the median and were mostly too high, most of all in the magnets Fe and FeSn, at 1.7 and 2.6 times the measured."}, "notes": ["BoltzTraP2 interpolated the bands from 969 irreducible k-points. The sums over the Fermi surface are at 300 K, without spin–orbit coupling. The plasma frequency is Drude's, unscreened. All electrons are taken to have one mean free path λ, which isn't calculated. Correlations that make electrons heavier are left out.", "These figures depend on the U, and this method can leave a real Mott insulator metallic.", "These are the figures of the magnetic order that is given, and can change much with that order.", "The remaining notes are on the crystal's structure and ground state.", "r²SCAN+U+rVV10 can choose the wrong magnetic order, or give one to a crystal that really has none."], "caution": "The crystal's structure or ground state is in some doubt; see the notes after the results.", "values": {"plasma_frequency_eV": 1.62, "rms_fermi_velocity_1e5_m_per_s": 2.63, "resistivity_times_mean_free_path_1e-16_ohm_m2": 54.2, "spin_polarisation_of_current_percent": 84}, "structure": {"cell": {"a": 11.181}, "sites": [["Rb", "8c", 0.25, 0.25, 0.25], ["Mn", "4a", 0, 0, 0], ["I", "24e", 0.2468, 0, 0]], "relaxed_in": "r²SCAN+U+rVV10 (U = 1.7 eV on Mn)", "starting_structure": "a calculated one from the Alexandria database"}, "ground_state": {"method": "r²SCAN+U+rVV10", "program": "dft", "energy_above_hull_meV_per_atom": 81, "magnetic_order": "ferromagnetic", "kind_of_order_is_decided_in_this_method": false}, "notes_on_the_results": {"notes": ["The mean plasma frequency is 1.55 eV for the majority spin and 0.46 eV for the minority spin, which add in squares. In these sums the two spins have 0.41 and 0.15 states per eV and atom, with root-mean-square velocities of 2.94 and 1.45 × 10⁵ m/s. With one relaxation time, the current's spin polarisation is 84%, in favour of the majority spin.", "The remaining notes are on the crystal's structure and ground state.", "The magnetic order is undecided, since the orders that were compared may have ended in different structures or states.", "The crystal comes out as a metal with its U, which suits insulators: a U favours moments, and an order of charges or orbitals that would open a gap can be missed."]}, "run_times": {"this_property": ["r²SCAN+U+rVV10 single point with band energies, 12 runs (9 atoms, 8×8×8 k-mesh, spin-polarised): from 21 s (bands at 16 k-points) to 1.7 min (bands at 320 k-points) on 16 vCPUs, summing to 9.0 min.", "BoltzTraP2, band interpolation and Boltzmann transport, 6 runs (9 atoms, 14 bands): from 5 s (16 irreducible k-points) to 33 s (969 irreducible k-points) on 4 vCPUs, summing to 68 s.", "Together these used 2.5 vCPU-hours."]}}